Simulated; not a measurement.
{"formula": "Sr2LaPaAs4", "space_group": "P2/m", "property": "effective masses", "method": {"name": "r²SCAN+rVV10 without spin–orbit coupling or phonons, as the bare bands' conductivity masses, averaged over each edge's carriers at 300 K", "program": "The DFT code and BoltzTraP2 26.3.1", "known_error": "We have no test on f bands, whose masses depend strongly on the functional."}, "notes": ["A carrier's mass is the harmonic mean over directions.", "The distance to the next band is the least at one k-point, among the states within 0.1 eV of the edge.", "In reality an actinide's 5f bands are much changed by spin–orbit coupling and by correlation, which are left out, so the figures for any edge that is made of them are only a rough guide.", "Coordinates of k are in the reciprocal axes of the conventional cell.", "The remaining notes are on the crystal's structure and ground state.", "Few compounds of Pa have been made, so a missing competing phase is likelier than usual."], "caution": "The crystal's structure or ground state is in some doubt; see the notes after the results.", "structure": {"cell": {"a": 7.496, "b": 4.331, "c": 7.526, "beta": 109.23}, "sites": [["Sr", "1a", 0, 0, 0], ["Sr", "1e", 0.5, 0.5, 0], ["La", "1f", 0, 0.5, 0.5], ["Pa", "1g", 0.5, 0, 0.5], ["As", "2m", 0.2614, 0, 0.7252], ["As", "2n", 0.2749, 0.5, 0.2801]], "relaxed_in": "r²SCAN+rVV10", "starting_structure": "a calculated one from the Alexandria database"}, "values": {"electron_mass_mₑ": 0.5, "electron_masses_by_direction_mₑ": {"at 3° from [101]": 0.34, "along b": 0.4, "at 4° from [10−1]": 1.8}, "electron_density_of_states_mass_mₑ": 0.62, "effective_density_of_conduction_states_at_300_K_per_cm3": 1.2e+19, "conduction_bottom_at": "Γ", "distance_to_the_next_conduction_band_eV": 0.04, "hole_mass_mₑ": 0.49, "hole_masses_by_direction_mₑ": {"at 15° from [101]": 0.25, "along b": 0.72, "at 15° from [10−1]": 1.4}, "hole_density_of_states_mass_mₑ": 0.6, "effective_density_of_valence_states_at_300_K_per_cm3": 1.2e+19, "valence_top_at": "zone-boundary point k = (0.5, 0, −0.5)", "distance_to_the_next_valence_band_eV": 0.2}, "ground_state": {"method": "r²SCAN+rVV10", "program": "dft", "energy_above_hull_meV_per_atom": 17, "magnetic_order": "none"}, "notes_on_the_results": {"notes": ["The remaining notes are on the crystal's structure and ground state.", "At its size, the gap in r²SCAN+rVV10 is typically 20 to 40% too narrow, by our tests, and can be under half the real one."]}, "run_times": {"this_property": ["r²SCAN+rVV10 single point with band energies, 5 runs (8 atoms, 96 k-points): from 7 s (bands at 320 k-points) to 13 s (bands at 285 k-points) on 16 vCPUs, summing to 53 s.", "r²SCAN+rVV10 single point with band energies (8 atoms, 96 k-points, bands at 20 k-points): 18 s on 4 vCPUs (Intel Xeon).", "BoltzTraP2, band interpolation and Boltzmann transport (8 atoms, 7 bands, 604 irreducible k-points): 26 s on 4 vCPUs (AMD EPYC).", "Together these used 17 vCPU-minutes."]}}